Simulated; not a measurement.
{"formula": "In2MoO6", "space_group": "P4_2/mnm", "property": "point defect", "of": {"defect": "F on O's site", "site": ["O", "4f", 0.2827, 0.2827, 0]}, "method": {"name": "HSE06 supercell at one k-point, with the atoms held where r²SCAN left them after a search in PBEsol, and corrected for its size", "program": "VASP 6.6.1, with our DFT code for the band gap and the permittivities, and pydefect 0.10.1 for the correction"}, "notes": ["Charges from +1 to −1 were calculated, in a supercell of 72 atoms whose images lie 9.6 Å apart. There, at one mean-value k-point, away from Γ, VASP relaxed eleven defect structures with PBEsol, and then, with r²SCAN, the best at each charge that the defect held. A relaxation stops, often at its first step in the second functional, once it is predicted to gain under 4 meV more in the first or 8 meV in the second, and that gain is counted. One that runs out of steps may have up to 50 meV left. The size correction (after Kumagai and Oba) uses a static permittivity of 38 to 40 by axis. Of two sites it is on the one that is lowest at a charge of +1, by 0.24 eV in PBEsol. Its other charges were started only there, and on another site its levels may differ.", "Only the nearest neighbours are listed, so longer bonds may be left out.", "The remaining notes are on the crystal's structure and ground state.", "The gap in r²SCAN is typically 20 to 30% too narrow, by our tests."], "caution": "Some of these results are doubtful; see the notes after them.", "structure": {"cell": {"a": 4.815, "c": 9.549}, "sites": [["In", "4e", 0, 0, 0.3354], ["Mo", "2a", 0, 0, 0], ["O", "4f", 0.2827, 0.2827, 0], ["O", "8j", 0.3118, 0.3118, 0.3505]], "relaxed_in": "r²SCAN", "starting_structure": "a calculated one from the Alexandria database"}, "values": {"host_band_gap_eV": 2.32, "stable_charges": [1, 0], "further_charges_may_be_stable": true, "transition_levels": [{"charges": "+1/0", "above_valence_band_eV": 2.3, "below_conduction_band_eV": 0.02}]}, "ground_state": {"method": "r²SCAN", "program": "our DFT code", "energy_above_hull_meV_per_atom": 79, "magnetic_order": "none"}, "notes_on_the_results": {"notes": ["VASP then ran HSE06 on two of the defect's structures and on the perfect cell, with the atoms held. Those are the states that were stable in r²SCAN or might become so, and the hybrid hasn't tested any other charge. The valence-band top is the perfect cell's highest level, moved by r²SCAN's step from its k-point to the true top, and the gap of 2.3 eV is HSE06's by our DFT code.", "As the Fermi level rises through the gap, the defect's charge goes from +1 to 0. (+1/0) lies 2.30 eV above the valence-band top and 0.02 eV below the conduction-band bottom. No negative state was found to be stable in the gap (but no starting structure put a second electron into the first one's distortion).", "Counting from the valence-band top, the study from r²SCAN's energies, in the same gap, has (+1/0) at 2.16 eV. That study's energy at a charge of 0 isn't plain r²SCAN's, whose self-interaction tends to spread a carrier. The trapped electron's energy is taken from its orbital, as calculated in the same structure without that carrier.", "At a charge of +1, it has 2 In at 2.20 Å and 1 Mo at 2.24 Å, where O had 1 Mo at 1.93 Å and 2 In at 2.16 Å. At a charge of 0, with one unpaired electron and 80% of the atoms' spin on one Mo, it has 2 In at 2.19 Å and 1 Mo at 2.26 Å, where O had 1 Mo at 1.93 Å and 2 In at 2.16 Å.", "At a charge of −1 the extra electrons spread widely from each of the search's usual starting structures that settled in PBEsol, whose conduction band lies too low. So four distorted starting structures were relaxed again at a k-point where that band lies 0.40 eV higher. None gave a settled structure with those electrons localised in the gap. A DX centre isn't ruled out."], "on_the_method": {"known_error": "Twenty donors' levels were 0.13 eV from measured ones on average, but the eight deeper than 0.1 eV were 0.3 off and the worst 1.2."}}, "run_times": {"this_property": ["Our DFT code, r²SCAN single point (18 atoms, 75 k-points): 8 s on 4 vCPUs (Intel Xeon 6975P-C).", "Our DFT code, HSE06 single point (18 atoms, 64 k-points): 39 s on 16 vCPUs (AMD EPYC).", "Our DFT code, r²SCAN single point with band energies (18 atoms, 108 k-points, bands at 4 k-points): 12 s on 4 vCPUs (AMD EPYC).", "Our DFT code, r²SCAN DFPT Γ-point phonons, permittivity and Born charges with their ground state (18 atoms, 100 k-points, further k-points of its own for the field's response): 76 s on 16 vCPUs (AMD EPYC).", "pydefect, finite-size charge corrections, 15 runs: 2 to 4 s each on 4 vCPUs, summing to 37 s.", "Its runs, timed or not, include those on the perfect crystal, and the semilocal search for the defect's structures."]}}